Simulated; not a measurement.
{"material": "AlN with Be on 8.33% of the cation sites and O on 8.33% of the anion sites, stress-free", "series": ["AlN with 4 X on cation sites and 4 O on anion sites, in a cell of 48 formula units, stress-free: the element X changes", "AlN with n Be on cation sites and n O on anion sites, in a cell of 48 formula units, stress-free: the number n changes", "Wurtzites with 4 Be on cation sites and 4 O on anion sites, in a cell of 48 formula units, stress-free: the host changes"], "method": "Plane-wave PAW DFT in our DFT code, with static nuclei, in a neutral periodic cell of 48 formula units, Al44Be4N44O4. Structures were searched with the learned potential PET-MAD, which also proposed the steps, and relaxed on r²SCAN+rVV10's forces at the k-point (¼, ¼, ¼). Values in r²SCAN, PBEsol and LDA are each relaxed again in that functional, on its own lattice, and HSE06's are single points on the r²SCAN+rVV10 structures. Energies, gaps and charges are taken on four k-points that include Γ, after a search for lower electronic states, which also tries spin in the main method, and in the others if the gap is narrow. A gap is between the last filled and the first empty level there, a defect's included. The smooth cutoff is centred at 570 eV, or 510 eV in HSE06. The cell's size and c/a are free, and it keeps its hexagonal or cubic shape. The cations are in one fixed quasi-random arrangement. Coordinations are Hoppe's effective ones, with their weighted bond lengths. PET-MAD tried each compensating vacancy or guest anion on each site in turn, separately in each stress-free phase. The layered structure is the wurtzite's own cell, relaxed with each column's mean buckling held at zero, so it needn't be a minimum. Rock salt and zinc blende have a quasi-random arrangement of their own. Two cells' levels are lined up by the mean electrostatic potential at their N atoms. There is no vibrational, surface or interface energy.", "known_errors": ["The checks against measurements give mean differences, for r²SCAN+rVV10 unless another method is named. Our marks were set beforehand. A value's is in brackets, and changes between compositions or stresses have to be within 50% of their size, with 80% going the right way.", "The lattice constant a, against AlScN and GaScN films: 0.8% off on 13 values (mark 1%); the changes are 31% off; 9 of 9 go the right way. This met our marks.", "The ratio c/a, against AlScN, AlBN, GaScN and ZnMgO films: 0.9% off on 20 values (mark 1.5%); the changes are 33% off; 12 of 12 go the right way. This met our marks.", "The HSE06 gap, against AlScN, AlBN, AlYN and ZnMgO films: 12% off on 13 values (mark 10%); the changes are 39% off; 7 of 8 go the right way. This missed our marks.", "The dopant's share past which rock salt is lower than wurtzite, against where it first appears in films: 33% off on 4 values (mark 25%). This missed our marks. It's 49% against 35 to 40% in AlScN, 37% against 58% in ZnMgO, and 19% against 30% in AlCrN.", "Other dopants weren't checked, nor the effects of vacancies or strain.", "VASP's r²SCAN+rVV10 differs by 1% on 7 energies (of 339 meV per formula unit on average).", "In undoped crystals, on 33 energies (of 350 meV per formula unit on average), the differences from the RPA are 3% for r²SCAN+rVV10, 5% for r²SCAN, 9% for PBEsol, 6% for LDA and 4% for HSE06.", "A doped cell's stress-free phases are searched twice, the second time harder. So a lower form may remain.", "Another quasi-random arrangement of the dopants changed 36 energies between phases by 5% on average, and 27 meV per formula unit at most."], "energy_over_the_wurtzite_phase_meV_per_formula_unit": {"layered hexagonal (held flat)": {"r²SCAN+rVV10": 219.6, "r²SCAN": 229.8, "PBEsol": 185.9, "LDA": 182.4, "HSE06": 219.4, "methods_agree_on_the_sign": "yes"}, "rock salt": {"r²SCAN+rVV10": 307.0, "r²SCAN": 346.8, "PBEsol": 217.8, "LDA": 202.4, "HSE06": 300.1, "methods_agree_on_the_sign": "yes"}, "zinc blende": {"r²SCAN+rVV10": 43.6, "r²SCAN": 44.4, "PBEsol": 40.0, "LDA": 40.2, "HSE06": 48.4, "methods_agree_on_the_sign": "yes"}}, "lowest_of_these": {"r²SCAN+rVV10": "wurtzite", "r²SCAN": "wurtzite", "PBEsol": "wurtzite", "LDA": "wurtzite", "HSE06": "wurtzite"}, "changes": {"from": "AlN, stress-free", "the layered hexagonal (held flat) phase's energy over the wurtzite phase's, in meV per formula unit": {"r²SCAN+rVV10": 2.2, "r²SCAN": 2.4, "PBEsol": 1.2, "LDA": 1.2, "HSE06": 3.5, "methods_agree_on_the_sign": "too close to tell"}, "the rock salt phase's energy over the wurtzite phase's, in meV per formula unit": {"r²SCAN+rVV10": 6.1, "r²SCAN": 4.6, "PBEsol": 9.1, "LDA": 8.4, "HSE06": 9.7, "methods_agree_on_the_sign": "yes"}, "the zinc blende phase's energy over the wurtzite phase's, in meV per formula unit": {"r²SCAN+rVV10": -4.3, "r²SCAN": -3.9, "PBEsol": -4.5, "LDA": -4.9, "HSE06": -3.9, "methods_agree_on_the_sign": "yes"}, "the wurtzite phase's gap, in eV": {"r²SCAN+rVV10": -0.09, "r²SCAN": -0.08, "PBEsol": -0.09, "LDA": -0.12, "HSE06": -0.07, "methods_agree_on_the_sign": "yes"}, "the wurtzite phase's last filled and first empty levels, in eV": {"HSE06": [-0.04, -0.11]}}, "phases": {"wurtzite": {"search": "PET-MAD relaxed 251 starts, of which 251 kept this phase, and r²SCAN+rVV10 refined 18.", "r²SCAN+rVV10": {"a_A": 3.09, "c_A": 4.928, "c_over_a": 1.595, "mean_u": 0.3795, "least_and_most_buckling_of_a_column_A": [0.57, 0.69], "volume_per_cation_site_A3": 20.38, "by_element": {"Al": {"coordination": 4.0, "bond_A": 1.88, "bader_charge_e": 2.5}, "Be": {"coordination": 3.0, "bond_A": 1.708, "bader_charge_e": 1.74}, "N": {"coordination": 3.9, "bond_A": 1.867, "bader_charge_e": -2.5}, "O": {"coordination": 3.0, "bond_A": 1.829, "bader_charge_e": -1.76}}}, "r²SCAN": {"a_A": 3.095, "c_A": 4.935}, "PBEsol": {"a_A": 3.098, "c_A": 4.938}, "LDA": {"a_A": 3.073, "c_A": 4.898}, "gap_eV": {"r²SCAN+rVV10": 4.8, "r²SCAN": 4.82, "PBEsol": 4.02, "LDA": 4.3, "HSE06": 5.56}, "lowest_sites_found": [{"what": "O", "bonded_sites": ["Al", "Al", "Al", "Be"], "nearest_dopant_A": 1.9}, {"what": "O", "bonded_sites": ["Al", "Al", "Al", "Be"], "nearest_dopant_A": 1.9}, {"what": "O", "bonded_sites": ["Al", "Al", "Al", "Be"], "nearest_dopant_A": 1.9}, {"what": "O", "bonded_sites": ["Al", "Al", "Be", "Be"], "nearest_dopant_A": 1.9}]}, "layered hexagonal (held flat)": {"r²SCAN+rVV10": {"a_A": 3.261, "c_A": 4.134, "c_over_a": 1.268, "mean_u": 0.5, "least_and_most_buckling_of_a_column_A": [0.0, 0.0], "volume_per_cation_site_A3": 19.04, "by_element": {"Al": {"coordination": 4.7, "bond_A": 1.933, "bader_charge_e": 2.53}, "Be": {"coordination": 3.4, "bond_A": 1.795, "bader_charge_e": 1.75}, "N": {"coordination": 4.6, "bond_A": 1.923, "bader_charge_e": -2.53}, "O": {"coordination": 4.0, "bond_A": 1.927, "bader_charge_e": -1.78}}}, "r²SCAN": {"a_A": 3.264, "c_A": 4.141}, "PBEsol": {"a_A": 3.273, "c_A": 4.14}, "LDA": {"a_A": 3.248, "c_A": 4.098}, "gap_eV": {"r²SCAN+rVV10": 4.0, "r²SCAN": 4.02, "PBEsol": 3.3, "LDA": 3.57, "HSE06": 4.75}, "last_filled_and_first_empty_levels'_shifts_from_the_wurtzite_phase_eV": {"HSE06": [1.14, 0.33]}}, "rock salt": {"search": "PET-MAD relaxed 251 starts, of which 251 kept this phase, and r²SCAN+rVV10 refined 18.", "r²SCAN+rVV10": {"a_A": 4.019, "volume_per_cation_site_A3": 16.23, "by_element": {"Al": {"coordination": 6.0, "bond_A": 2.007, "bader_charge_e": 2.55}, "Be": {"coordination": 3.6, "bond_A": 1.819, "bader_charge_e": 1.75}, "N": {"coordination": 5.8, "bond_A": 1.995, "bader_charge_e": -2.55}, "O": {"coordination": 4.6, "bond_A": 1.983, "bader_charge_e": -1.78}}}, "r²SCAN": {"a_A": 4.024}, "PBEsol": {"a_A": 4.029}, "LDA": {"a_A": 3.995}, "gap_eV": {"r²SCAN+rVV10": 5.55, "r²SCAN": 5.54, "PBEsol": 4.6, "LDA": 4.74, "HSE06": 6.16}, "last_filled_and_first_empty_levels'_shifts_from_the_wurtzite_phase_eV": {"HSE06": [0.85, 1.45]}, "lowest_sites_found": [{"what": "O", "bonded_sites": ["Al", "Al", "Al", "Al", "Be", "Be"], "nearest_dopant_A": 2.0}, {"what": "O", "bonded_sites": ["Al", "Al", "Al", "Al", "Be", "Be"], "nearest_dopant_A": 2.0}, {"what": "O", "bonded_sites": ["Al", "Al", "Al", "Al", "Be", "Be"], "nearest_dopant_A": 2.0}, {"what": "O", "bonded_sites": ["Al", "Al", "Al", "Al", "Al", "Be"], "nearest_dopant_A": 2.0}]}, "zinc blende": {"search": "PET-MAD relaxed 251 starts, of which 251 kept this phase, and r²SCAN+rVV10 refined 18.", "r²SCAN+rVV10": {"a_A": 4.337, "volume_per_cation_site_A3": 20.39, "by_element": {"Al": {"coordination": 4.0, "bond_A": 1.881, "bader_charge_e": 2.5}, "Be": {"coordination": 3.0, "bond_A": 1.715, "bader_charge_e": 1.74}, "N": {"coordination": 3.9, "bond_A": 1.869, "bader_charge_e": -2.49}, "O": {"coordination": 3.1, "bond_A": 1.83, "bader_charge_e": -1.76}}}, "r²SCAN": {"a_A": 4.342}, "PBEsol": {"a_A": 4.346}, "LDA": {"a_A": 4.311}, "gap_eV": {"r²SCAN+rVV10": 3.75, "r²SCAN": 3.79, "PBEsol": 3.04, "LDA": 3.08, "HSE06": 4.41}, "last_filled_and_first_empty_levels'_shifts_from_the_wurtzite_phase_eV": {"HSE06": [-0.16, -1.31]}, "lowest_sites_found": [{"what": "O", "bonded_sites": ["Al", "Al", "Al", "Be"], "nearest_dopant_A": 1.9}, {"what": "O", "bonded_sites": ["Al", "Al", "Be", "Be"], "nearest_dopant_A": 1.9}, {"what": "O", "bonded_sites": ["Al", "Al", "Be", "Be"], "nearest_dopant_A": 1.9}, {"what": "O", "bonded_sites": ["Al", "Al", "Al", "Be"], "nearest_dopant_A": 1.9}]}}, "r²SCAN+rVV10_structure_of_the_wurtzite_phase": {"cell_A": [[9.271, 0.0, 0.0], [0.0, 10.705, 0.0], [0.0, 0.0, 9.857]], "fractional_positions": {"Al": "0.9995 0.9997 0.9998; 0.1677 0.2517 0.9980; 0.0003 0.1671 0.2485; 0.1701 0.4203 0.2523; 0.0036 0.0003 0.4999; 0.1673 0.2566 0.4983; 0.0010 0.1671 0.7489; 0.1658 0.4178 0.7450; 0.0011 0.5008 0.9985; 0.1654 0.7507 0.9987; 0.9978 0.6681 0.2490; 0.1676 0.9187 0.2538; 0.9998 0.5021 0.4989; 0.1666 0.7507 0.4988; 0.9968 0.6680 0.7495; 0.1675 0.9187 0.7468; 0.3323 0.0014 0.9991; 0.5004 0.2528 0.9962; 0.3344 0.1707 0.2466; 0.5039 0.4220 0.2473; 0.5025 0.2551 0.5028; 0.3362 0.1673 0.7463; 0.3373 0.4989 0.9951; 0.4975 0.7504 0.9972; 0.3298 0.6651 0.2526; 0.4950 0.9197 0.2537; 0.4993 0.7457 0.4969; 0.3313 0.6674 0.7458; 0.4977 0.9166 0.7466; 0.6652 0.9998 0.9991; 0.8333 0.2509 0.9988; 0.6662 0.1670 0.2485; 0.8337 0.4185 0.2487; 0.6610 0.9993 0.4998; 0.8342 0.2498 0.4990; 0.6656 0.1680 0.7485; 0.8302 0.4172 0.7490; 0.6659 0.5024 0.0012; 0.8294 0.7492 0.0040; 0.8301 0.9138 0.2509; 0.6666 0.5018 0.5010; 0.8298 0.7505 0.4973; 0.6626 0.6631 0.7499; 0.8315 0.9161 0.7494", "Be": "0.3331 0.9675 0.5134; 0.5270 0.4044 0.7603; 0.3038 0.5163 0.5074; 0.6951 0.6523 0.2626", "N": "0.9986 0.9993 0.1922; 0.1675 0.2529 0.1913; 0.0039 0.1685 0.4401; 0.1724 0.4235 0.4440; 0.9988 0.0005 0.6913; 0.1692 0.2513 0.6878; 0.0009 0.1676 0.9409; 0.1689 0.4183 0.9361; 0.0026 0.5005 0.1906; 0.1665 0.7515 0.1912; 0.9988 0.6686 0.4405; 0.1738 0.9190 0.4447; 0.9977 0.5008 0.6906; 0.1646 0.7506 0.6908; 0.9977 0.6679 0.9415; 0.1668 0.9175 0.9396; 0.3321 0.0044 0.1914; 0.5009 0.2541 0.1907; 0.3338 0.0008 0.6830; 0.5003 0.2581 0.6906; 0.3339 0.1674 0.9390; 0.5027 0.4174 0.9329; 0.3372 0.5017 0.1879; 0.3319 0.6605 0.4424; 0.4918 0.9152 0.4429; 0.4982 0.7481 0.6890; 0.3322 0.6657 0.9376; 0.4980 0.9165 0.9403; 0.6629 0.9987 0.1916; 0.8330 0.2505 0.1908; 0.6635 0.1679 0.4406; 0.8328 0.4168 0.4408; 0.6648 0.0007 0.6911; 0.8339 0.2500 0.6904; 0.6665 0.1669 0.9405; 0.8333 0.4180 0.9412; 0.6686 0.5069 0.1939; 0.8260 0.7462 0.1951; 0.6655 0.6646 0.4337; 0.8321 0.9190 0.4421; 0.6588 0.4956 0.6910; 0.8290 0.7489 0.6899; 0.6633 0.6680 0.9415; 0.8322 0.9162 0.9421", "O": "0.3365 0.1896 0.4334; 0.5096 0.4141 0.4355; 0.4817 0.7585 0.1854; 0.3164 0.5090 0.6768"}}, "run_times": ["one phase's search with PET-MAD, and its r²SCAN+rVV10 relaxations in our DFT code, 6 runs (96 atoms): 506 to 2,277 s each on 8 vCPUs (AMD EPYC, Intel Xeon).", "one route's r²SCAN+rVV10 relaxations and elastic bands in our DFT code, with starts and steps from PET-MAD (96 atoms): 1,384 s on 8 vCPUs (Intel Xeon).", "r²SCAN+rVV10 single points in our DFT code, with a search for lower electronic states and Bader charges (96 atoms): 338 s on 8 vCPUs (AMD EPYC).", "the phases, bands and saddle relaxed again in r²SCAN, in our DFT code, with steps from PET-MAD (96 atoms): 478 s on 8 vCPUs (AMD EPYC).", "r²SCAN single points in our DFT code, with a search for lower electronic states (96 atoms): 86 s on 8 vCPUs (AMD EPYC).", "the phases, bands and saddle relaxed again in PBEsol, in our DFT code, with steps from PET-MAD (96 atoms): 1,364 s on 8 vCPUs (Intel Xeon).", "PBEsol single points in our DFT code, with a search for lower electronic states (96 atoms): 123 s on 8 vCPUs (Intel Xeon).", "the phases, bands and saddle relaxed again in LDA, in our DFT code, with steps from PET-MAD (96 atoms): 738 s on 8 vCPUs (Intel Xeon).", "LDA single points in our DFT code, with a search for lower electronic states (96 atoms): 79 s on 8 vCPUs (Intel Xeon).", "HSE06 single points in our DFT code, with a search for lower electronic states (96 atoms): 29 s on one H100."]}